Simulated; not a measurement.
{"formula": "Y2CuAuGe2", "space_group": "P3m1", "property": "band gap", "method": {"name": "HSE06, without phonons or spin–orbit coupling, but for the values that name the coupling", "program": "dft", "known_error": "In our tests HSE06 closed several narrow gaps, of up to 0.3 eV, and an optical one of 0.75 eV. A zero can also be false where the real crystal has a lower symmetry."}, "structure": {"cell": {"a": 4.34, "c": 7.337}, "sites": [["Y", "1a", 0, 0, 0], ["Y", "1a", 0, 0, 0.4919], ["Cu", "1b", "1/3", "2/3", 0.2106], ["Au", "1c", "2/3", "1/3", 0.7117], ["Ge", "1b", "1/3", "2/3", 0.7897], ["Ge", "1c", "2/3", "1/3", 0.2703]], "relaxed_in": "r²SCAN", "starting_structure": "a calculated one from the Open Quantum Materials Database"}, "values": {"band_gap_eV": 0.0, "band_gap_with_spin_orbit_eV": 0.0}, "ground_state": {"method": "r²SCAN", "program": "dft", "energy_above_hull_meV_per_atom": 17, "band_gap_eV": 0.0, "band_gap_with_spin_orbit_eV": 0.0, "magnetic_order": "none"}, "notes_on_the_results": {"notes": ["The valence and conduction bands overlap, by at least 0.61 eV.", "When HSE06 is made self-consistent with spin–orbit coupling, any gap is still under 0.05 eV."]}, "run_times": {"this_property": ["HSE06 single point with band energies (6 atoms, 144 k-points, bands at 5 k-points): 30 s on 16 vCPUs (AMD EPYC).", "HSE06+SOC single point (6 atoms, 144 k-points): 1.9 min on 16 vCPUs (AMD EPYC).", "Together these used 38 vCPU-minutes."]}}